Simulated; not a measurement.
{"material": "Si₀.₄₀₆₂₅Ge₀.₅₉₃₇₅/Si₀.₇₁₈₇₅Ge₀.₂₈₁₂₅ on Si₀.₅Ge₀.₅(110)", "family": "junctions of silicon, germanium and tin", "design": {"substrate": "Si0.5Ge0.5", "face": "110", "first": "Si0.40625Ge0.59375", "second": "Si0.71875Ge0.28125"}, "junction": "Si₀.₄₀₆₂₅Ge₀.₅₉₃₇₅/Si₀.₇₁₈₇₅Ge₀.₂₈₁₂₅ on Si₀.₅Ge₀.₅(110)", "substrate": "Si0.5Ge0.5", "face": "110", "method": "VASP. Each layer is strained to the substrate's lattice and relaxed in r²SCAN+rVV10. Its band edges are HSE06's, plus the shift that spin–orbit coupling gives the valence edge in r²SCAN. A superlattice of the two, relaxed in r²SCAN, lines them up. An alloy's conduction edge is the centre of its lowest unfolded valley. Its valence edge comes from the centre of its cell's three top levels, split again by the standard three-band formula, with its parents' calculated splitting under this strain and the cell's own strength of spin–orbit coupling.", "check_against_measurements": {"summary": "Against 19 measured junctions on (001), the barrier for holes missed by 0.10 eV on average, which passed narrowly. Most were measured by only one laboratory each, 17 have pure silicon as one side, and only three differ in tin, by up to 10%. The four barriers for electrons all join silicon to alloys with at most 35% germanium, so those in germanium-rich or tin alloys are unchecked, as are junctions of germanium with its tin alloys, the (110) face and the gaps.", "properties": {"barrier for holes": {"bar": "met", "least_change_taken_as_resolved": "0.2 eV"}, "barrier for electrons": {"bar": "missed, with only four measured junctions against the six needed, though those were 0.05 eV off on average", "least_change_taken_as_resolved": "0.2 eV"}}}, "limits": "The atoms are at rest and the interfaces abrupt. Each layer is taken as coherent and uniform, whether or not it could be grown so. This method's gaps are mostly too small, by up to about 0.3 eV in cubic III–V compounds, 0.5 in cubic II–VI ones and 0.9 in ZnO, so it can close a narrow gap that is really open. Against the centre of the top levels in cells of 256 atoms, in r²SCAN without spin–orbit coupling, an alloy's valence edge was mostly within 0.04 eV, but up to 0.12 too low in alloys of very unlike anions, whose highest, partly localised level lay up to 0.18 above it. The small cell also mixes the valleys, so the conduction edge can lie 0.3 eV above the cell's lowest level, and is then uncertain by about 0.1.", "definition": "A barrier is the step in energy that a carrier meets in passing from the first layer into the second, as the mean of the superlattice's two interfaces. For electrons it is the second layer's conduction edge less the first's, and for holes the first layer's valence edge less the second's.", "barriers_eV": {"HSE06": {"electrons": -0.171, "holes": 0.195}, "HSE06 with spin–orbit coupling": {"electrons": -0.171, "holes": 0.238}}, "alignment_as_calculated": "of type II, with electrons in the second layer and holes in the first, whose edges lie 0.75 eV apart, though its smaller barrier is near enough to zero for the method's error to change the type", "first_layer": {"material": "Si0.40625Ge0.59375", "cell": "one special quasirandom structure of 32 atoms", "unstrained_a_by_Vegards_law_A": 5.561, "mean_strain_in_plane_percent": -0.36, "strain_along_growth_axis_percent": -0.04, "mean_tensile_stress_in_plane_GPa": -0.5, "mean_bond_lengths_A": {"Ge–Ge": 2.435, "Si–Ge": 2.392, "Si–Si": 2.36}, "band_gap_eV": {"HSE06": 0.989, "HSE06 with spin–orbit coupling": 0.925}, "HSE06_valleys_above_conduction_edge_eV": {"Δ": [0.05, 0.05, 0.0], "X": [0.18, 0.14, 0.1], "L": [0.36, 0.37, 0.35, 0.34], "Γ": [1.25]}, "splitting_of_top_two_valence_bands_from_its_parents_under_this_strain_eV": 0.031, "small_cells_own_highest_level_above_the_valence_edge_eV": -0.001, "structure_before_relaxing": {"cell_A": [[7.836, 0.0, 0.0], [0.0, 11.082, 0.0], [0.0, 0.0, 7.881]], "symbols": ["Si", "Si", "Ge", "Ge", "Si", "Ge", "Si", "Ge", "Ge", "Si", "Si", "Ge", "Ge", "Si", "Ge", "Si", "Ge", "Ge", "Ge", "Ge", "Si", "Ge", "Ge", "Si", "Ge", "Si", "Ge", "Ge", "Ge", "Ge", "Si", "Si"], "positions_A": [[0.0, 0.0, 0.985], [0.0, 1.385, 2.956], [1.959, 2.77, 2.956], [1.959, 4.156, 0.985], [0.0, 0.0, 4.926], [0.0, 1.385, 6.896], [1.959, 2.77, 6.896], [1.959, 4.156, 4.926], [0.0, 5.541, 0.985], [0.0, 6.926, 2.956], [1.959, 8.312, 2.956], [1.959, 9.697, 0.985], [0.0, 5.541, 4.926], [0.0, 6.926, 6.896], [1.959, 8.312, 6.896], [1.959, 9.697, 4.926], [3.918, 0.0, 0.985], [3.918, 1.385, 2.956], [5.877, 2.77, 2.956], [5.877, 4.156, 0.985], [3.918, 0.0, 4.926], [3.918, 1.385, 6.896], [5.877, 2.77, 6.896], [5.877, 4.156, 4.926], [3.918, 5.541, 0.985], [3.918, 6.926, 2.956], [5.877, 8.312, 2.956], [5.877, 9.697, 0.985], [3.918, 5.541, 4.926], [3.918, 6.926, 6.896], [5.877, 8.312, 6.896], [5.877, 9.697, 4.926]]}, "structure_after_relaxing": {"cell_A": [[7.836, 0.0, 0.0], [0.0, 11.082, 0.0], [0.0, 0.0, 7.862]], "symbols": ["Si", "Si", "Ge", "Ge", "Si", "Ge", "Si", "Ge", "Ge", "Si", "Si", "Ge", "Ge", "Si", "Ge", "Si", "Ge", "Ge", "Ge", "Ge", "Si", "Ge", "Ge", "Si", "Ge", "Si", "Ge", "Ge", "Ge", "Ge", "Si", "Si"], "positions_A": [[-0.0, 0.014, 1.008], [-0.008, 1.328, 2.959], [1.925, 2.731, 2.955], [1.95, 4.139, 0.96], [0.004, -0.032, 4.889], [0.026, 1.351, 6.868], [1.953, 2.759, 6.871], [1.945, 4.143, 4.936], [0.004, 5.606, 0.979], [0.024, 6.953, 2.964], [1.955, 8.303, 2.984], [1.926, 9.683, 1.018], [-0.023, 5.571, 4.916], [-0.027, 6.959, 6.863], [1.926, 8.331, 6.845], [1.952, 9.705, 4.882], [3.919, -0.01, 0.979], [3.927, 1.351, 2.986], [5.913, 2.755, 2.982], [5.885, 4.163, 0.994], [3.915, -0.058, 4.917], [3.892, 1.373, 6.84], [5.882, 2.783, 6.845], [5.889, 4.167, 4.902], [3.912, 5.576, 1.01], [3.893, 6.957, 2.96], [5.88, 8.307, 2.979], [5.912, 9.689, 0.961], [3.939, 5.54, 4.886], [3.948, 6.964, 6.867], [5.91, 8.336, 6.848], [5.886, 9.71, 4.933]]}}, "second_layer": {"material": "Si0.71875Ge0.28125", "cell": "one special quasirandom structure of 32 atoms", "unstrained_a_by_Vegards_law_A": 5.493, "mean_strain_in_plane_percent": 0.87, "strain_along_growth_axis_percent": -0.58, "mean_tensile_stress_in_plane_GPa": 2.0, "mean_bond_lengths_A": {"Ge–Ge": 2.433, "Si–Ge": 2.406, "Si–Si": 2.367}, "band_gap_eV": {"HSE06": 1.013, "HSE06 with spin–orbit coupling": 0.993}, "HSE06_valleys_above_conduction_edge_eV": {"Δ": [0.0, 0.0, 0.03], "X": [0.11, 0.11, 0.08], "L": [0.58, 0.58, 0.74, 0.75], "Γ": [1.86]}, "splitting_of_top_two_valence_bands_from_its_parents_under_this_strain_eV": 0.087, "small_cells_own_highest_level_above_the_valence_edge_eV": 0.019, "structure_before_relaxing": {"cell_A": [[7.836, 0.0, 0.0], [0.0, 11.082, 0.0], [0.0, 0.0, 7.728]], "symbols": ["Si", "Si", "Si", "Si", "Ge", "Si", "Si", "Si", "Ge", "Si", "Si", "Ge", "Ge", "Ge", "Ge", "Si", "Si", "Si", "Si", "Si", "Si", "Si", "Ge", "Si", "Si", "Ge", "Si", "Si", "Si", "Si", "Ge", "Si"], "positions_A": [[0.0, 0.0, 0.966], [0.0, 1.385, 2.898], [1.959, 2.77, 2.898], [1.959, 4.156, 0.966], [0.0, 0.0, 4.83], [0.0, 1.385, 6.762], [1.959, 2.77, 6.762], [1.959, 4.156, 4.83], [0.0, 5.541, 0.966], [0.0, 6.926, 2.898], [1.959, 8.312, 2.898], [1.959, 9.697, 0.966], [0.0, 5.541, 4.83], [0.0, 6.926, 6.762], [1.959, 8.312, 6.762], [1.959, 9.697, 4.83], [3.918, 0.0, 0.966], [3.918, 1.385, 2.898], [5.877, 2.77, 2.898], [5.877, 4.156, 0.966], [3.918, 0.0, 4.83], [3.918, 1.385, 6.762], [5.877, 2.77, 6.762], [5.877, 4.156, 4.83], [3.918, 5.541, 0.966], [3.918, 6.926, 2.898], [5.877, 8.312, 2.898], [5.877, 9.697, 0.966], [3.918, 5.541, 4.83], [3.918, 6.926, 6.762], [5.877, 8.312, 6.762], [5.877, 9.697, 4.83]]}, "structure_after_relaxing": {"cell_A": [[7.836, 0.0, 0.0], [0.0, 11.082, 0.0], [0.0, 0.0, 7.723]], "symbols": ["Si", "Si", "Si", "Si", "Ge", "Si", "Si", "Si", "Ge", "Si", "Si", "Ge", "Ge", "Ge", "Ge", "Si", "Si", "Si", "Si", "Si", "Si", "Si", "Ge", "Si", "Si", "Ge", "Si", "Si", "Si", "Si", "Ge", "Si"], "positions_A": [[-0.021, 0.029, 0.972], [-0.003, 1.427, 2.876], [1.973, 2.755, 2.892], [1.988, 4.13, 0.97], [0.004, 0.005, 4.82], [0.021, 1.396, 6.777], [1.967, 2.753, 6.762], [1.984, 4.124, 4.823], [0.004, 5.511, 1.003], [0.0, 6.973, 2.901], [1.946, 8.312, 2.916], [1.962, 9.734, 0.995], [-0.001, 5.504, 4.79], [-0.005, 6.927, 6.754], [1.997, 8.309, 6.735], [1.988, 9.711, 4.797], [3.939, 0.026, 0.98], [3.921, 1.396, 2.898], [5.862, 2.762, 2.896], [5.849, 4.15, 0.993], [3.915, 0.004, 4.811], [3.898, 1.363, 6.754], [5.87, 2.759, 6.757], [5.852, 4.145, 4.799], [3.915, 5.51, 0.954], [3.918, 6.928, 2.896], [5.891, 8.335, 2.894], [5.873, 9.74, 0.991], [3.919, 5.504, 4.839], [3.922, 6.877, 6.758], [5.838, 8.333, 6.762], [5.849, 9.717, 4.803]]}}, "superlattice_before_relaxing": {"cell_A": [[7.836, 0.0, 0.0], [0.0, 11.082, 0.0], [0.0, 0.0, 31.169]], "symbols": ["Si", "Si", "Ge", "Ge", "Si", "Ge", "Si", "Ge", "Ge", "Si", "Si", "Ge", "Ge", "Si", "Ge", "Si", "Ge", "Ge", "Ge", "Ge", "Si", "Ge", "Ge", "Si", "Ge", "Si", "Ge", "Ge", "Ge", "Ge", "Si", "Si", "Si", "Si", "Ge", "Ge", "Si", "Ge", "Si", "Ge", "Ge", "Si", "Si", "Ge", "Ge", "Si", "Ge", "Si", "Ge", "Ge", "Ge", "Ge", "Si", "Ge", "Ge", "Si", "Ge", "Si", "Ge", "Ge", "Ge", "Ge", "Si", "Si", "Si", "Si", "Si", "Si", "Ge", "Si", "Si", "Si", "Ge", "Si", "Si", "Ge", "Ge", "Ge", "Ge", "Si", "Si", "Si", "Si", "Si", "Si", "Si", "Ge", "Si", "Si", "Ge", "Si", "Si", "Si", "Si", "Ge", "Si", "Si", "Si", "Si", "Si", "Ge", "Si", "Si", "Si", "Ge", "Si", "Si", "Ge", "Ge", "Ge", "Ge", "Si", "Si", "Si", "Si", "Si", "Si", "Si", "Ge", "Si", "Si", "Ge", "Si", "Si", "Si", "Si", "Ge", "Si"], "positions_A": [[7.836, 0.014, 1.008], [7.829, 1.328, 2.959], [1.925, 2.731, 2.955], [1.95, 4.139, 0.96], [0.004, 11.05, 4.889], [0.026, 1.351, 6.868], [1.953, 2.759, 6.871], [1.945, 4.143, 4.936], [0.004, 5.606, 0.979], [0.024, 6.953, 2.964], [1.955, 8.303, 2.984], [1.926, 9.683, 1.018], [7.813, 5.571, 4.916], [7.809, 6.959, 6.863], [1.926, 8.331, 6.845], [1.952, 9.705, 4.882], [3.919, 11.072, 0.979], [3.927, 1.351, 2.986], [5.913, 2.755, 2.982], [5.885, 4.163, 0.994], [3.915, 11.024, 4.917], [3.892, 1.373, 6.84], [5.882, 2.783, 6.845], [5.889, 4.167, 4.902], [3.912, 5.576, 1.01], [3.893, 6.957, 2.96], [5.88, 8.307, 2.979], [5.912, 9.689, 0.961], [3.939, 5.54, 4.886], [3.948, 6.964, 6.867], [5.91, 8.336, 6.848], [5.886, 9.71, 4.933], [7.836, 0.014, 8.869], [7.829, 1.328, 10.821], [1.925, 2.731, 10.817], [1.95, 4.139, 8.821], [0.004, 11.05, 12.751], [0.026, 1.351, 14.73], [1.953, 2.759, 14.732], [1.945, 4.143, 12.797], [0.004, 5.606, 8.841], [0.024, 6.953, 10.825], [1.955, 8.303, 10.845], [1.926, 9.683, 8.879], [7.813, 5.571, 12.778], [7.809, 6.959, 14.724], [1.926, 8.331, 14.706], [1.952, 9.705, 12.743], [3.919, 11.072, 8.84], [3.927, 1.351, 10.848], [5.913, 2.755, 10.844], [5.885, 4.163, 8.856], [3.915, 11.024, 12.779], [3.892, 1.373, 14.701], [5.882, 2.783, 14.707], [5.889, 4.167, 12.763], [3.912, 5.576, 8.871], [3.893, 6.957, 10.822], [5.88, 8.307, 10.84], [5.912, 9.689, 8.822], [3.939, 5.54, 12.747], [3.948, 6.964, 14.728], [5.91, 8.336, 14.71], [5.886, 9.71, 12.795], [7.815, 0.029, 16.695], [7.833, 1.427, 18.599], [1.973, 2.755, 18.615], [1.988, 4.13, 16.693], [0.004, 0.005, 20.543], [0.021, 1.396, 22.5], [1.967, 2.753, 22.485], [1.984, 4.124, 20.546], [0.004, 5.511, 16.726], [0.0, 6.973, 18.624], [1.946, 8.312, 18.639], [1.962, 9.734, 16.718], [7.836, 5.504, 20.513], [7.831, 6.927, 22.477], [1.997, 8.309, 22.459], [1.988, 9.711, 20.52], [3.939, 0.026, 16.703], [3.921, 1.396, 18.621], [5.862, 2.762, 18.619], [5.849, 4.15, 16.716], [3.915, 0.004, 20.534], [3.898, 1.363, 22.478], [5.87, 2.759, 22.48], [5.852, 4.145, 20.522], [3.915, 5.51, 16.677], [3.918, 6.928, 18.619], [5.891, 8.335, 18.617], [5.873, 9.74, 16.714], [3.919, 5.504, 20.562], [3.922, 6.877, 22.482], [5.838, 8.333, 22.485], [5.849, 9.717, 20.526], [7.815, 0.029, 24.418], [7.833, 1.427, 26.322], [1.973, 2.755, 26.338], [1.988, 4.13, 24.416], [0.004, 0.005, 28.266], [0.021, 1.396, 30.223], [1.967, 2.753, 30.208], [1.984, 4.124, 28.269], [0.004, 5.511, 24.449], [0.0, 6.973, 26.347], [1.946, 8.312, 26.362], [1.962, 9.734, 24.441], [7.836, 5.504, 28.236], [7.831, 6.927, 30.2], [1.997, 8.309, 30.182], [1.988, 9.711, 28.243], [3.939, 0.026, 24.426], [3.921, 1.396, 26.344], [5.862, 2.762, 26.342], [5.849, 4.15, 24.439], [3.915, 0.004, 28.257], [3.898, 1.363, 30.2], [5.87, 2.759, 30.203], [5.852, 4.145, 28.245], [3.915, 5.51, 24.4], [3.918, 6.928, 26.342], [5.891, 8.335, 26.34], [5.873, 9.74, 24.437], [3.919, 5.504, 28.285], [3.922, 6.877, 30.204], [5.838, 8.333, 30.208], [5.849, 9.717, 28.249]]}, "superlattice_after_relaxing": {"cell_A": [[7.836, 0.0, 0.0], [0.0, 11.082, 0.0], [0.0, 0.0, 31.169]], "symbols": ["Si", "Si", "Ge", "Ge", "Si", "Ge", "Si", "Ge", "Ge", "Si", "Si", "Ge", "Ge", "Si", "Ge", "Si", "Ge", "Ge", "Ge", "Ge", "Si", "Ge", "Ge", "Si", "Ge", "Si", "Ge", "Ge", "Ge", "Ge", "Si", "Si", "Si", "Si", "Ge", "Ge", "Si", "Ge", "Si", "Ge", "Ge", "Si", "Si", "Ge", "Ge", "Si", "Ge", "Si", "Ge", "Ge", "Ge", "Ge", "Si", "Ge", "Ge", "Si", "Ge", "Si", "Ge", "Ge", "Ge", "Ge", "Si", "Si", "Si", "Si", "Si", "Si", "Ge", "Si", "Si", "Si", "Ge", "Si", "Si", "Ge", "Ge", "Ge", "Ge", "Si", "Si", "Si", "Si", "Si", "Si", "Si", "Ge", "Si", "Si", "Ge", "Si", "Si", "Si", "Si", "Ge", "Si", "Si", "Si", "Si", "Si", "Ge", "Si", "Si", "Si", "Ge", "Si", "Si", "Ge", "Ge", "Ge", "Ge", "Si", "Si", "Si", "Si", "Si", "Si", "Si", "Ge", "Si", "Si", "Ge", "Si", "Si", "Si", "Si", "Ge", "Si"], "positions_A": [[7.844, 0.03, 0.993], [7.83, 1.322, 2.966], [1.927, 2.726, 2.97], [1.963, 4.117, 0.965], [0.004, 11.049, 4.898], [0.027, 1.353, 6.875], [1.954, 2.763, 6.882], [1.945, 4.149, 4.945], [0.011, 5.566, 1.033], [0.025, 6.955, 2.983], [1.956, 8.309, 2.993], [1.936, 9.686, 1.023], [7.812, 5.578, 4.936], [7.808, 6.961, 6.881], [1.926, 8.331, 6.856], [1.951, 9.704, 4.894], [3.91, 11.107, 0.963], [3.926, 1.349, 2.999], [5.913, 2.75, 2.998], [5.874, 4.151, 1.007], [3.916, 11.019, 4.927], [3.891, 1.374, 6.849], [5.882, 2.786, 6.857], [5.891, 4.169, 4.913], [3.909, 5.582, 1.0], [3.894, 6.962, 2.957], [5.881, 8.318, 2.987], [5.9, 9.717, 0.977], [3.942, 5.545, 4.886], [3.949, 6.964, 6.874], [5.911, 8.338, 6.867], [5.887, 9.708, 4.95], [7.837, 0.018, 8.876], [7.829, 1.326, 10.83], [1.923, 2.734, 10.843], [1.95, 4.138, 8.839], [0.004, 11.051, 12.759], [0.02, 1.365, 14.726], [1.961, 2.766, 14.781], [1.948, 4.145, 12.831], [0.004, 5.606, 8.855], [0.025, 6.954, 10.836], [1.954, 8.307, 10.852], [1.925, 9.687, 8.888], [7.811, 5.579, 12.79], [7.801, 6.963, 14.739], [1.933, 8.325, 14.717], [1.954, 9.7, 12.754], [3.919, 11.076, 8.856], [3.926, 1.353, 10.87], [5.915, 2.755, 10.862], [5.885, 4.162, 8.872], [3.915, 11.026, 12.803], [3.898, 1.357, 14.746], [5.875, 2.8, 14.733], [5.887, 4.17, 12.779], [3.913, 5.577, 8.882], [3.892, 6.961, 10.831], [5.881, 8.31, 10.861], [5.913, 9.692, 8.84], [3.941, 5.548, 12.757], [3.954, 6.942, 14.763], [5.903, 8.358, 14.762], [5.884, 9.708, 12.822], [7.808, 0.016, 16.709], [7.832, 1.433, 18.591], [1.972, 2.76, 18.601], [1.978, 4.149, 16.687], [0.004, 0.005, 20.532], [0.021, 1.392, 22.494], [1.966, 2.749, 22.473], [1.986, 4.116, 20.537], [-0.002, 5.549, 16.673], [-0.0, 6.97, 18.607], [1.945, 8.306, 18.631], [1.952, 9.733, 16.714], [7.836, 5.495, 20.492], [7.831, 6.925, 22.457], [1.997, 8.31, 22.446], [1.989, 9.712, 20.507], [3.946, -0.005, 16.717], [3.922, 1.396, 18.608], [5.864, 2.764, 18.604], [5.857, 4.161, 16.704], [3.915, 0.009, 20.523], [3.897, 1.361, 22.467], [5.87, 2.756, 22.469], [5.85, 4.14, 20.51], [3.919, 5.505, 16.684], [3.918, 6.92, 18.622], [5.89, 8.325, 18.608], [5.885, 9.715, 16.697], [3.917, 5.498, 20.56], [3.922, 6.876, 22.473], [5.837, 8.333, 22.465], [5.847, 9.72, 20.507], [7.814, 0.027, 24.412], [7.832, 1.428, 26.313], [1.974, 2.752, 26.314], [1.988, 4.129, 24.398], [0.003, 0.005, 28.258], [0.028, 1.384, 30.226], [1.96, 2.746, 30.158], [1.982, 4.121, 28.236], [0.003, 5.512, 24.436], [-0.001, 6.972, 26.338], [1.945, 8.309, 26.357], [1.962, 9.732, 24.433], [7.837, 5.495, 28.224], [7.838, 6.922, 30.187], [1.991, 8.317, 30.171], [1.986, 9.717, 28.233], [3.939, 0.022, 24.411], [3.921, 1.395, 26.322], [5.861, 2.762, 26.325], [5.848, 4.15, 24.425], [3.915, 0.004, 28.231], [3.89, 1.378, 30.156], [5.876, 2.742, 30.177], [5.853, 4.14, 28.23], [3.914, 5.509, 24.39], [3.919, 6.925, 26.334], [5.89, 8.334, 26.319], [5.873, 9.737, 24.418], [3.916, 5.497, 28.275], [3.916, 6.896, 30.172], [5.846, 8.311, 30.153], [5.85, 9.722, 28.221]]}, "run_times": ["r²SCAN+rVV10 relaxation of a strained layer in VASP, 2 runs (32 atoms): 941 to 1,846 s each on 16 vCPUs (AMD EPYC, Intel Xeon).", "r²SCAN and HSE06 levels of a strained layer in VASP, 2 runs (32 atoms): 839 to 2,795 s each on 16 vCPUs (AMD EPYC).", "r²SCAN levels of a strained layer, without and with spin–orbit coupling, in VASP, 2 runs (32 atoms): 374 to 741 s each on 16 vCPUs (AMD EPYC, Intel Xeon).", "r²SCAN relaxation of the superlattice in VASP (128 atoms): 1,057 s on 60 vCPUs (Intel Xeon)."]}